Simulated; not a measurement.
{"formula": "Cu2AsSe4", "space_group": "P-42m", "property": "electric field gradients and quadrupole couplings", "method": {"name": "r²SCAN", "program": "dft", "known_error": "In our tests on 74 crystals, 83 quadrupole couplings of various elements lay typically 10% from the measured ones, and within 25% four times in five, though small ones can be far off."}, "notes": ["The gradients are for atoms at rest. Vzz is the tensor's principal value of largest size. A coupling is the size of eQVzz/h, for the isotope's tabulated quadrupole moment Q (Stone, IAEA, INDC(NDS)-0833, 2021)."], "caution": "Some of these results are doubtful; see the notes after them.", "structure": {"cell": {"a": 5.563, "c": 5.13}, "sites": [["Cu", "2e", 0.5, 0, 0], ["As", "1b", 0.5, 0.5, 0.5], ["Se", "4n", 0.2402, 0.2402, 0.2595]], "relaxed_in": "r²SCAN", "starting_structure": "a calculated one from the Alexandria database"}, "values": {"sites": {"Cu": {"Vzz_1e21_V_per_m2": 1.61, "asymmetry": 0.64, "Vzz_axis": "at right angles to c", "isotope": "63Cu", "quadrupole_coupling_size_MHz": 8.54, "highest_NQR_line_MHz": 4.55}, "As": {"Vzz_1e21_V_per_m2": -2.04, "asymmetry": 0.0, "isotope": "75As", "quadrupole_coupling_size_MHz": 15.3, "highest_NQR_line_MHz": 7.67}, "Se": {"Vzz_1e21_V_per_m2": 43.3, "asymmetry": 0.16}}}, "ground_state": {"method": "r²SCAN", "program": "dft", "energy_above_hull_meV_per_atom": 59, "magnetic_order": "none"}, "notes_on_the_results": {"notes": ["By Löwdin's projections, Cu's d orbitals hold 9.69 electrons, and dxy + dx²−y² − (dxz + dyz)/2 − dz² is +0.02, with z along the axis of Vzz. These counts move charge from anions to cations, so they compare only between sites with like neighbours, and to about 0.03 electron. A positive imbalance makes Vzz more positive, but uneven p orbitals, which aren't counted, often outweigh it.", "At As and Se, a coarser mesh of k-points may change the gradient by up to a quarter, or by 0.04 × 10²¹ V/m² where it is small."]}, "run_times": {"this_property": ["r²SCAN single point with electric field gradients (7 atoms, 2,592 k-points): 17 s on 16 vCPUs (AMD EPYC).", "r²SCAN single point with electric field gradients (7 atoms, 1,152 k-points): 43 s on 4 vCPUs (Intel Xeon).", "r²SCAN single point (7 atoms, 588 k-points): 38 s on 4 vCPUs (Intel Xeon).", "Together these used 9.9 vCPU-minutes."]}}